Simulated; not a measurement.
{"formula": "ZrTi3Sb2P2", "space_group": "P3m1", "property": "electron–phonon coupling and superconductivity", "method": {"name": "Harmonic phonons and their coupling to the electrons by linear response in PBEsol, with spin–orbit coupling, and then the isotropic Eliashberg equations, with an assumed μ* of 0.13, the conventional value (arXiv:cond-mat/9604124), which we take at the phonons' root mean square energy", "program": "dft", "known_error": "In our tests on 11 heavy superconductors it gave 0.4 to 3.4 times the measured transition temperatures, and typically 0.8 times."}, "notes": ["The mesh of phonons stands for a supercell 13 Å wide. The electrons' smearing of 0.4 eV, with which the phonons were calculated, can hide a weak charge-density wave. For the sums over the Fermi surface, the phonons and their coupling were interpolated onto a much denser mesh.", "With an eighth of the points on the mesh for the Fermi surface, λ comes out within 1%. The full mesh's density of states is within 3% of the converged one. The phonons' own mesh wasn't refined. At q = (0, 0, 0.5) and q = (0.5, 0, 0.5) in the reciprocal axes of the cell that is given, where a distortion would double the primitive cell, the phonons are merely interpolated, so an instability there could be missed.", "A transition temperature of zero means that none was found down to 0.1 K.", "It's in PBEsol since we don't run r²SCAN's linear response with spin–orbit coupling."], "caution": "Some of these results are doubtful; see the notes after them.", "values": {"electron_phonon_coupling_lambda": 0.13, "lambda_by_the_element_that_moves": {"Zr": 0.02, "Ti": 0.06, "Sb": 0.03, "P": 0.02}, "three_lowest_branches_share_of_lambda_percent": 14, "most_strongly_coupled_share_of_the_zone_that_gives_half_of_lambda_percent": 32, "superconducting_temperature_K": 0.0, "superconducting_temperature_at_other_mu_star_K": {"0.10": 0, "0.16": 0}, "superconducting_temperature_anisotropic_K": 0.0, "sommerfeld_coefficient_with_phonon_enhancement_mJ_per_K2_per_mol_of_formula_units": 6.5, "states_of_both_spins_at_fermi_level_per_eV_per_atom": 0.3, "plasma_energy_eV": 2.1, "root_mean_square_fermi_speed_1e6_m_per_s": 0.31, "coupling_weighted_logarithmic_mean_phonon_energy_meV": 23, "coupling_weighted_root_mean_square_phonon_energy_meV": 29, "lambda_times_mean_square_phonon_energy_meV2": 110, "phonon_energy_below_which_half_of_lambda_lies_meV": 26, "highest_phonon_energy_meV": 51}, "structure": {"cell": {"a": 3.693, "c": 12.753}, "sites": [["Zr", "1a", 0, 0, 0], ["Ti", "1a", 0, 0, 0.3041], ["Ti", "1b", "1/3", "2/3", 0.4995], ["Ti", "1b", "1/3", "2/3", 0.7904], ["Sb", "1a", 0, 0, 0.6449], ["Sb", "1b", "1/3", "2/3", 0.1601], ["P", "1c", "2/3", "1/3", 0.4019], ["P", "1c", "2/3", "1/3", 0.8859]], "relaxed_in": "r²SCAN", "starting_structure": "a calculated one from the Open Quantum Materials Database"}, "ground_state": {"method": "r²SCAN", "program": "dft", "energy_above_hull_meV_per_atom": 9, "magnetic_order": "none"}, "notes_on_the_results": {"notes": ["The values aren't for the structure given, but for the one to which it relaxes again in PBEsol without spin–orbit coupling, where its volume is 3.1% smaller."]}, "run_times": {"this_property": ["PBEsol single point, 2 runs (8 atoms): 6 s (72 k-points) and 18 s (784 k-points) on 4 vCPUs (Intel Xeon).", "PBEsol relaxation (8 atoms, 300 k-points, 6 steps): 14 s on 4 vCPUs (Intel Xeon).", "PBEsol+SOC DFPT electron–phonon coupling with its ground state, Boltzmann resistivity and Eliashberg equations (8 atoms, 432 k-points, 16-point q-mesh, 8,192-point fine k- and q-mesh): 46 min on 60 vCPUs (Intel Xeon).", "Together these used 46 vCPU-hours."]}}